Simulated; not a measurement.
{"formula": "Ni2Fe3Ti(PO4)6", "space_group": "R3", "property": "magnetic moments under pressure", "method": {"name": "r²SCAN+U (U = 2.4 eV on Ni, 2.5 eV on Fe and 1.4 eV on Ti), from cells of slightly less and more volume with the shape and atoms relaxed, at 0 K", "program": "dft", "known_error": "In our tests of r²SCAN on three strongly magnetic metals, the net moment's fall with pressure was within 12% of the measured one in two of them, but three times too small in YFe₂, and in 29 crystals whose d ln m/d ln V was 1 or more, another meta-GGA found no magnetic order in half, and typically differed by a factor of two in the rest."}, "notes": ["The remaining notes are on the crystal's structure and ground state.", "r²SCAN+U can choose the wrong magnetic order, or give one to a crystal that really has none."], "caution": "Some of these results are doubtful; see the notes after them.", "structure": {"cell": {"a": 8.542, "c": 20.381}, "sites": [["Ni", "3a", 0, 0, -0.0001], ["Ni", "3a", 0, 0, 0.5002], ["Fe", "3a", 0, 0, 0.1434], ["Fe", "3a", 0, 0, 0.6435], ["Fe", "3a", 0, 0, 0.8562], ["Ti", "3a", 0, 0, 0.3555], ["P", "9b", 0, 0.7035, 0.2487], ["P", "9b", 0.0006, 0.2962, 0.7496], ["O", "9b", 0.0054, 0.2003, 0.8113], ["O", "9b", 0.014, 0.179, 0.4235], ["O", "9b", 0.013, 0.8176, 0.3092], ["O", "9b", 0.0192, 0.8353, 0.9269], ["O", "9b", 0.139, 0.4668, 0.3545], ["O", "9b", 0.1412, 0.6768, 0.8539], ["O", "9b", 0.1675, 0.4868, 0.7406], ["O", "9b", 0.168, 0.6827, 0.2404]], "relaxed_in": "r²SCAN+U (U = 2.4 eV on Ni, 2.5 eV on Fe and 1.4 eV on Ti)", "starting_structure": "a calculated one from the Materials Project"}, "values": {"log_moment_slope_with_log_volume": null, "hydrostatic_bulk_modulus_GPa": 131}, "ground_state": {"method": "r²SCAN+U", "program": "dft", "energy_above_hull_meV_per_atom": 40, "magnetic_order": "ferromagnetic", "kind_of_order_is_decided_in_this_method": false}, "notes_on_the_results": {"notes": ["With 2% less and more volume (steps of 0.02 in ln V), and the shape and atoms relaxed, in the same magnetic order, the pressure changes by +2.79 and −2.45 GPa, which is a bulk modulus of 131 GPa. Each 1% of volume changes a by 0.27% and c by 0.45%.", "The integral of the spin density's size, which is 0.51 μB per atom, changes by −1.02% when squeezed and by +2.20% when stretched. Those make no single slope, as where the spin state changes. The squeezed side alone gives a d ln m/d ln V of 0.51 and the stretched side 1.10, and neither counts as a result.", "The remaining notes are on the crystal's structure and ground state.", "The magnetic order is undecided, since the lowest states are too close to rank with confidence.", "The ground state's Fermi level lies about 0.1 eV below a gap of about 2.6 eV, with 1 hole between them for every 36 atoms. A functional without exact exchange, or a high symmetry, can spread out a carrier that the real crystal traps.", "The crystal comes out as a metal with its U, which suits insulators: a U favours moments, and an order of charges or orbitals that would open a gap can be missed."]}, "run_times": {"this_property": ["r²SCAN+U relaxation in a fixed cell, 5 runs (36 atoms, 6×6×6 k-mesh, spin-polarised): from 2.6 min (3 steps) to 4.6 min (6 steps) on 16 vCPUs (AMD EPYC), summing to 17 min."]}}